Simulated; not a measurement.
{"formula": "SnGe2O6", "space_group": "C2/c", "property": "relaxed structure and formation energy", "method": {"name": "r²SCAN", "program": "dft", "known_error": "On oxides and halides in our tests, it missed measured formation enthalpies by 0.07 eV per atom and volumes by 1% on average. Its competing phases and elements may have used any of our builds. Put on one zero, their energies agreed within 0.13 meV per atom in nine of ten, but about one magnetic run in fifty ended in another state."}, "notes": ["A learned potential took the relaxation's first steps, and DFT finished it. No distortion of lower symmetry was looked for, except any that an order of spins or orbitals brings, so the crystal may be unstable against one.", "The values with spin–orbit coupling rest on a further run, with no atom moved. All the others leave it out.", "The hull is built from a list of measured and predicted phases of these elements, in the same method. Most of those were relaxed by a learned potential and then loosely by DFT, which in a few left the potential's cell as it was.", "A label such as O1 counts that element's sites, in the structure's order.", "The formation energy is relative to grey Sn, diamond Ge and O₂ molecules.", "The gap in r²SCAN is typically 20 to 30% too narrow, by our tests."], "values": {"formation_energy_eV_per_atom": -1.757, "energy_above_hull_meV_per_atom": 78, "cohesive_energy_eV_per_atom": 4.88, "band_gap_eV": 3.06, "gap_is_direct": false, "least_direct_gap_eV": 3.16, "density_g_per_cm3": 5.0, "volume_Å3_per_atom": 13.29, "magnetic_order": "none", "formation_energy_with_spin_orbit_eV_per_atom": -1.754, "band_gap_with_spin_orbit_eV": 3.06, "least_direct_gap_with_spin_orbit_eV": 3.16, "dimensions_of_bonding": 3, "is_polar": false, "nearest_neighbours_Å": {"Ge–O": 1.72, "Sn–O": 1.98}, "neighbours": {"Sn": "6 O (2 at 1.98, 2 at 2.10 and 2 at 2.13 Å) [SnO₆ octahedron, angles 75 to 109°]", "Ge": "4 O (1 at 1.72, 2 at 1.73 and 1 at 1.79 Å) [GeO₄ tetrahedron]", "O1": "1 Ge at 1.79 Å and 2 Sn at 2.10 and 2.13 Å", "O2": "2 Ge at 1.73 Å (137° apart)", "O3": "1 Ge at 1.72 Å and 1 Sn at 1.98 Å (Ge–O–Sn 137°)"}, "shortest_distances_of_other_pairs_Å": {"Ge–Ge": 3.22, "Sn–Sn": 3.35, "Sn–Ge": 3.39}, "lowest_mixture_of_other_formulas": [{"formula": "GeO2", "space_group": "P4_2/mnm", "share_of_atoms": 0.667, "formation_energy_eV_per_atom": -1.818, "structure_is_from": "the Materials Project"}, {"formula": "SnO2", "space_group": "P4_2/mnm", "share_of_atoms": 0.333, "formation_energy_eV_per_atom": -1.869, "structure_is_from": "the Materials Project"}], "energy_above_that_mixture_meV_per_atom": 78}, "structure": {"cell": {"a": 9.997, "b": 9.059, "c": 5.605, "beta": 109.52}, "sites": [["Sn", "4e", 0, 0.1014, 0.25], ["Ge", "8f", 0.1981, 0.4127, 0.2431], ["O", "8f", 0.1124, 0.0701, 0.6366], ["O", "8f", 0.1307, 0.4911, 0.4616], ["O", "8f", 0.1508, 0.2291, 0.2041]], "relaxed_in": "r²SCAN", "before_relaxation": {"source": "a calculated one from the Alexandria database", "space_group": "P2_1/c", "cell": {"a": 9.869, "b": 9.157, "c": 5.666, "beta": 103.49}, "sites": [["Sn", "4e", 0.2501, 0.1463, 0.0038], ["Ge", "4e", 0.0501, 0.6628, 0.2938], ["Ge", "4e", 0.4492, 0.6634, 0.6998], ["O", "4e", 0.0968, 0.021, 0.8093], ["O", "4e", 0.1187, 0.7497, 0.5723], ["O", "4e", 0.1386, 0.18, 0.2785], ["O", "4e", 0.3621, 0.1802, 0.7296], ["O", "4e", 0.3817, 0.7354, 0.4088], ["O", "4e", 0.4007, 0.0193, 0.202]]}}, "notes_on_the_results": {"notes": ["The crystal's relaxation began in space group P2_1/c with 36 atoms in the primitive cell, and ended within 0.03 Å of the higher symmetry of space group C2/c.", "Through its 6 O, Sn shares edges with 2 Sn, and corners with 6 Ge. Through its 4 O, Ge shares corners with 3 Sn and 2 Ge (Ge–O–Ge 137°).", "Another structure of this formula, one from the Materials Project in space group P2_1/c, is level with the crystal, and has nearly the same volume.", "No moments survive from a start with parallel spins.", "The band gap is indirect, from the zone-boundary point k = (1, 0, 0) to Γ. The least direct gap lies at Γ. Here k is in the reciprocal axes of the conventional cell."]}, "run_times": {"relaxation_and_ground_state": ["The learned potential PET-MAD, first guess at the structure, which DFT may not use (36 atoms): 27 s on 4 vCPUs (AMD EPYC).", "r²SCAN single point, 2 runs: 8 s (18 atoms, 168 k-points) and 16 s (36 atoms, 24 k-points, spin-polarised) on 16 vCPUs (AMD EPYC).", "r²SCAN single point, 2 runs (18 atoms): 10 s (30 k-points) and 14 s (36 k-points, spin-polarised) on 4 vCPUs (AMD EPYC).", "r²SCAN relaxation, 3 runs: from 5 s (18 atoms, 36 k-points, 2 steps) to 29 s (36 atoms, 24 k-points, 10 steps) on 16 vCPUs (AMD EPYC), summing to 57 s.", "r²SCAN single point with band energies (18 atoms, 36 k-points, bands at 96 k-points): 12 s on 16 vCPUs (AMD EPYC).", "r²SCAN single point with band energies (18 atoms, 36 k-points, bands at 10 k-points): 10 s on 4 vCPUs (AMD EPYC).", "r²SCAN+SOC single point with band energies (18 atoms, 30 k-points, bands at 12 k-points): 14 s on 16 vCPUs (AMD EPYC).", "Together these used 33 vCPU-minutes."]}}